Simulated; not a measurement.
{"formula": "BeZnSn2As4", "space_group": "I-42m", "property": "quasiparticle band gap", "method": {"name": "G₀W₀ from r²SCAN, without phonons or spin–orbit coupling, but for the values that name the coupling", "program": "dft", "known_error": "In our tests on 16 semiconductors with heavy atoms, none an oxide, G₀W₀ from r²SCAN missed the measured band gap by 0.2 eV on average without spin–orbit coupling, and by 0.13 with it."}, "notes": ["For the gap with spin–orbit coupling, each band edge is moved as the coupling moves it in r²SCAN.", "The DFT code gives the quasiparticle levels, and our own scripts extrapolate them in plane waves and k-points and interpolate them onto a denser mesh of k-points.", "Coordinates of k are in the reciprocal axes of the conventional cell."], "structure": {"cell": {"a": 5.781, "c": 11.359}, "sites": [["Be", "2a", 0, 0, 0], ["Zn", "2b", 0, 0, 0.5], ["Sn", "4d", 0, 0.5, 0.25], ["As", "8i", 0.2364, 0.2364, 0.1066]], "relaxed_in": "r²SCAN", "starting_structure": "a calculated one from the Alexandria database"}, "values": {"band_gap_eV": 0.9, "gap_type": "indirect", "valence_top_at": "Γ", "conduction_bottom_at": "zone-boundary point k = (0.5, 0.5, 0)", "least_direct_gap_eV": 0.99, "least_direct_gap_at": "Γ", "numerical_error_eV": 0.07, "quasiparticle_weight_at_valence_top": 0.75, "quasiparticle_weight_at_conduction_bottom": 0.77, "gap_between_the_same_states_in_r²SCAN_eV": 0.47, "gap_between_the_same_states_with_bare_exchange_eV": 5.2, "band_gap_with_spin_orbit_eV": 0.8, "least_direct_gap_with_spin_orbit_eV": 0.89}, "ground_state": {"method": "r²SCAN", "program": "dft", "energy_above_hull_meV_per_atom": 4, "band_gap_eV": 0.48, "band_gap_with_spin_orbit_eV": 0.37, "magnetic_order": "none"}, "notes_on_the_results": {"notes": ["On 64 k-points, with the screening and the empty bands cut off at 100 eV, G₀W₀'s gap is an unconverged 0.83 eV. Extrapolating the mesh, from 32 and 64 points, changes that by +0.06 eV. Extrapolating the basis, by runs with harder PAW files and cutoffs of up to 260 eV on a coarser mesh, and by a remainder that is fitted to higher cutoffs in small cells, changes it by +0.02 eV. The numerical error is about ±0.07 eV, mostly from the basis."]}, "run_times": {"this_property": ["G₀W₀@r²SCAN quasiparticle energies with their ground state, 5 runs (8 atoms): from 9 s (4 k-points, 482 bands, 100 eV screening cutoff) to 73 s (4 k-points, 1,871 bands, 260 eV screening cutoff) on 4 vCPUs (AMD EPYC), summing to 2.7 min.", "G₀W₀@r²SCAN quasiparticle energies with their ground state (8 atoms, 4×4×4 k-mesh, 482 bands, 100 eV screening cutoff): 19 s on 16 vCPUs (AMD EPYC).", "r²SCAN single point with band energies (8 atoms, 147 k-points, bands at 10 k-points): 7 s on 4 vCPUs (AMD EPYC).", "r²SCAN+SOC single point with band energies (8 atoms, 75 k-points, with a search for the band edges over many further k-points): 10 s on 16 vCPUs (AMD EPYC).", "Together these used 19 vCPU-minutes."]}}